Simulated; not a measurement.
{"formula": "Ni6RuPt", "space_group": "P4/mmm", "property": "orbital make-up of the electronic states", "method": {"name": "r²SCAN, with Löwdin's projections of the states", "program": "our DFT code", "known_error": "In our tests on 61 crystals, our DFT code and VASP agreed within 0.05 eV on a centre and 1 point on a share nine times in ten, but another choice of orbitals often changes a share by 10 to 60% of itself, and typically moves a centre by 0.1 eV, or by 0.3 for an early metal's d and 0.7 for a metal's p."}, "notes": ["Our DFT code projects the states on free atoms' orbitals, made orthogonal by Löwdin's method, and our own script averages over energy, so counts and shares are approximate.", "A shell's centre is the mean energy of the middle 80% of its filled states, over all its element's atoms, and its marks are the means around their 10% and 90% points. Its count includes its share of the bonds, so a formally empty shell has one too.", "Energies are from the Fermi level, and states are counted down to −12 eV. A shell may have gaps between its marks, so its centre is a mean and needn't be a level. Weight in a distant band can pull a mark far out, and the centre too.", "Densities of states are of both spins, and are converged to about 5%, except beside narrow peaks and in dips. Those at the Fermi level are averaged over about 0.1 eV, so beside a steep edge they take in its tail.", "The rest of the states lies in shells that aren't named, such as most elements' outer s, or in no orbital, as between the atoms. Most metals' empty p shells aren't projected on, so their neighbours' counts and shares take in part of that weight.", "These states are calculated without spin–orbit coupling, which would split Pt 5d.", "The remaining notes are on the crystal's structure and ground state.", "The magnetic orders were compared without spin–orbit coupling, which is strong on Ru, and can change which is lowest.", "r²SCAN can give a metal moments that are too large, or that the real one lacks, and can choose the wrong order."], "values": {"filled_shells": {"Ni 3d": {"electrons_per_atom": 8.7, "centre_eV": -2.35, "lower_mark_eV": -4.5, "upper_mark_eV": -0.8}, "Ru 4d": {"electrons_per_atom": 7.4, "centre_eV": -3.14, "lower_mark_eV": -5.5, "upper_mark_eV": -0.7}, "Pt 5d": {"electrons_per_atom": 9.1, "centre_eV": -3.81, "lower_mark_eV": -5.7, "upper_mark_eV": -0.9}}, "states_at_the_fermi_level_per_eV_per_atom": 1.04, "mean_states_per_eV_per_atom_in_ranges_from_the_fermi_level": {"−1.5 to 0 eV": 1.58, "−0.3 to 0 eV": 1.03, "0 to 0.3 eV": 1.15, "0 to 1.5 eV": 0.76}, "shares_at_the_fermi_level_percent": {"Ni 3d": 74, "Pt 5d": 10, "Ru 4d": 7, "the rest": 9}, "states_at_the_fermi_level_per_eV_per_atom_of_its_element": {"Ni 3d": 1.03, "Ru 4d": 0.62, "Pt 5d": 0.81}}, "structure": {"cell": {"a": 3.619, "c": 7.19}, "sites": [["Ni", "1a", 0, 0, 0], ["Ni", "1b", 0, 0, 0.5], ["Ni", "4i", 0, 0.5, 0.2451], ["Ru", "1c", 0.5, 0.5, 0], ["Pt", "1d", 0.5, 0.5, 0.5]], "relaxed_in": "r²SCAN", "starting_structure": "a calculated one from the Alexandria database"}, "ground_state": {"method": "r²SCAN", "program": "our DFT code", "energy_above_hull_meV_per_atom": 57, "magnetic_order": "ferromagnetic"}, "notes_on_the_results": {"notes": ["Within 1.5 eV of the Fermi level the density of states, per eV and atom and averaged over about 0.1 eV, is highest (2.73) at the lower end of that range. Within 1.5 eV of the Fermi level it is lowest (0.33) at the upper end of that range."]}, "run_times": {"this_property": ["Our DFT code, r²SCAN single point with density of states (8 atoms, 500 k-points, 2,916-point k-mesh for the density of states, spin-polarised): 30 s on 16 vCPUs (AMD EPYC)."]}}